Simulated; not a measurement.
{"formula": "YCu2GaGe", "space_group": "P4/nmm", "property": "relaxed structure and formation energy", "method": {"name": "r²SCAN", "program": "dft", "known_error": "On alloys and other crystals with few anions or none in our tests, it missed measured formation enthalpies by 0.05 eV per atom and volumes by 1.5% on average. Its competing phases and elements may have used any of our builds. Put on one zero, their energies agreed within 0.13 meV per atom in nine of ten, but about one magnetic run in fifty ended in another state."}, "notes": ["A learned potential took the relaxation's first steps, and DFT finished it. No distortion of lower symmetry was looked for, except any that an order of spins or orbitals brings, so the crystal may be unstable against one.", "The hull is built from a list of measured and predicted phases of these elements, in the same method. Most of those were relaxed by a learned potential and then loosely by DFT, which in a few left the potential's cell as it was.", "In our tests the cohesive energies of 22 transition metals missed by 0.4 eV per atom on average, and a compound carries its elements' errors in proportion.", "The states at the Fermi level are averaged over about 0.1 eV.", "A label such as Cu1 counts that element's sites, in the structure's order.", "The formation energy is relative to hcp Y (ferromagnetic in r²SCAN, unlike the real metal; the moments lower that metal by about 40 meV per Y atom), fcc Cu, α-Ga and diamond Ge.", "Our list of phases has no other structure of this formula, so none was compared."], "structure": {"origin_choice": 2, "cell": {"a": 4.036, "c": 10.206}, "sites": [["Y", "2c", 0.25, 0.25, 0.2437], ["Cu", "2a", 0.75, 0.25, 0], ["Cu", "2c", 0.25, 0.25, 0.6364], ["Ga", "2b", 0.75, 0.25, 0.5], ["Ge", "2c", 0.25, 0.25, 0.8659]], "relaxed_in": "r²SCAN", "before_relaxation": {"source": "a guess, made by putting other elements into another crystal's structure, and relaxing or resizing it with learned potentials", "space_group": "P4/nmm", "origin_choice": 2, "cell": {"a": 4.023, "c": 10.195}, "sites": [["Y", "2c", 0.25, 0.25, 0.2467], ["Cu", "2a", 0.75, 0.25, 0], ["Cu", "2c", 0.25, 0.25, 0.6355], ["Ga", "2b", 0.75, 0.25, 0.5], ["Ge", "2c", 0.25, 0.25, 0.864]]}}, "values": {"formation_energy_eV_per_atom": -0.56, "energy_above_hull_meV_per_atom": 0, "cohesive_energy_eV_per_atom": 4.29, "band_gap_eV": 0.0, "states_at_fermi_level_per_eV_per_atom": 0.3, "unenhanced_sommerfeld_coefficient_mJ_per_K2_per_mol_of_atoms": 0.72, "density_g_per_cm3": 7.16, "volume_Å3_per_atom": 16.62, "magnetic_order": "none", "dimensions_of_bonding": 3, "is_polar": false, "nearest_neighbours_Å": {"Cu–Ge": 2.34, "Cu–Ga": 2.45, "Y–Ge": 3.07}, "neighbours": {"Y": "4 Ge at 3.07 Å, 8 Cu (4 at 3.11 and 4 at 3.20 Å) and 4 Ga at 3.30 Å", "Cu1": "4 Ge at 2.44 Å, 4 Cu at 2.85 Å and 4 Y at 3.20 Å", "Cu2": "1 Ge at 2.34 Å, 4 Ga at 2.45 Å and 4 Y at 3.11 Å", "Ga": "4 Cu at 2.45 Å, 4 Ga at 2.85 Å and 4 Y at 3.30 Å [distorted cuboctahedron]", "Ge": "5 Cu (1 at 2.34 and 4 at 2.44 Å) and 4 Y at 3.07 Å"}, "shortest_distances_of_other_pairs_Å": {"Ge–Ge": 3.95}, "lowest_mixture_of_other_formulas": [{"formula": "Y3Cu4Ge4", "space_group": "Immm", "share_of_atoms": 0.55, "formation_energy_eV_per_atom": -0.689, "structure_is_from": "the Materials Project"}, {"formula": "YCu6Ga6", "space_group": "Immm", "share_of_atoms": 0.217, "formation_energy_eV_per_atom": -0.304, "structure_is_by_analogy": true}, {"formula": "Y2Cu3Ga5", "space_group": "Ibam", "share_of_atoms": 0.167, "formation_energy_eV_per_atom": -0.536, "structure_is_from": "Alexandria"}, {"formula": "Cu3Ga", "space_group": "P6_3/mmc", "share_of_atoms": 0.067, "formation_energy_eV_per_atom": -0.105, "structure_is_from": "the Materials Project"}], "energy_above_that_mixture_meV_per_atom": -19}, "notes_on_the_results": {"notes": ["The relaxed crystal is itself among the listed phases, one built by analogy with a form of LaCu₂GaGe.", "No lower state came from starting with parallel or opposed spins."]}, "run_times": {"relaxation_and_ground_state": ["The learned potential PET-MAD, first guess at the structure, which DFT may not use (10 atoms): 8 s on 4 vCPUs (AMD EPYC).", "r²SCAN single point, 10 runs: from 6 s (10 atoms, 196 k-points, light settings) to 32 s (20 atoms, 98 k-points, spin-polarised, light settings) on 4 vCPUs (AMD EPYC), summing to 2.7 min.", "r²SCAN single point, 2 runs (20 atoms, 108 k-points, spin-polarised, light settings): 14 to 16 s each on 16 vCPUs (AMD EPYC).", "r²SCAN relaxation (10 atoms, 256 k-points, 5 steps): 8 s on 16 vCPUs (AMD EPYC).", "r²SCAN single point with band energies (10 atoms, 256 k-points, bands at 148 k-points): 11 s on 16 vCPUs (AMD EPYC).", "Together these used 24 vCPU-minutes."]}}